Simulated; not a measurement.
{"subject": "A step of wet etching: the Si–H bond of SiH(SiH₃)₂–H, attacked in water by HF, with 4 further water molecules", "context": "The cluster is a free molecule that stands for one site of silicon, with no lattice to hold it. The etchant is met in dilute HF. Clusters and etchants are crossed systematically, so this needn't be a workable etch, and one step's rate isn't a film's etch rate.", "cluster_smiles": "[SiH3][SiH:1]([SiH3])[H:2]", "etchant_smiles": "[FH:3]", "numbered_atoms": "1 is the centre, 2 leaves it, and 3 or an atom like it attacks. Protons on N, O, S and halogens are free to move, so the names are of the starting forms.", "total_charge": 0, "method": {"search": "A learned potential (OrbMol-v2), with a correction for the solvent that we fitted to DFT, searched at random for the complexes, intermediates and saddles, with protons passing directly or by way of the other molecules. It kept only paths on which the named etchant breaks the named bond, though a water may bind the centre too, and which leave the cluster's other bonds whole. So an attack by another of the molecules, on another bond or on a capping group may be faster. Most of that search ran on a quicker network that we taught to copy the potential, which then refined the lowest. All structures are closed shells, so no path by way of radicals, or of the solid's own electrons and holes, was searched.", "structures_and_vibrations": "B3LYP-D4 in PySCF, in a C-PCM continuum of water with SMD's radii (but at least 2 Å for metals), then converged the lowest candidates, followed each saddle downhill to both its ends by relaxations in short steps, and gave the vibrations, by differences of its forces. Its basis is def2-SVP on H to F, and def2-TZVP on heavier atoms without the main groups' f functions, with diffuse functions on N, chalcogens and halogens. Every structure, vibration and energy here is from DFT or beyond. ", "energies": "Final energies are single points by PySCF, in the def2-TZVPD basis with density fitting, in SMD's continuum of water at 25 °C, with SMD18's radii for Br and I and at least 2 Å for each metal. Elements past Kr have def2's scalar-relativistic core potentials, and there is no other relativity, no spin–orbit coupling and no counterpoise correction. The second continuum is C-PCM, with 1.2 times the van der Waals radii (1.32 Å for H, and at least 2.4 Å for metals) and no surface tensions. The values in a vacuum are on the same structures. There most ions with two or more negative charges don't bind their last electrons, which only the basis holds in. CCSD(T) is a composite estimate of its basis limit in a vacuum, with ωB97M-V's solvation energy added: Hartree–Fock in quadruple zeta, MP2's correlation extrapolated from triple and quadruple zeta (both by PySCF), and Psi4's DLPNO-CCSD(T) less its local MP2 in triple zeta, with its normal cut-offs, but for a tight one on pairs and looser ones on triples. The bases are jun-cc-pV(n+d)Z for H, B to F and Al to Cl, cc-pwCVnZ for the d block, and aug-cc-pwCVnZ less its highest diffuse shell for the heavier p block, with core potentials from Cu on. The d block's outer cores and the heavier p block's d shells are correlated, and other cores are frozen. On 14 small reactions of ours, the local approximation was 0.014 eV (0.6% of their mean size) from canonical CCSD(T) on average, and at most 0.04 eV (3%), and bound every complex a little too weakly.", "charges_and_bond_orders": "Charges, Wiberg's bond orders (both in intrinsic atomic orbitals) and frontier levels are ωB97M-V's in SMD. Atoms are numbered by their lines in that point's own structure, and angles are in degrees.", "free_energies": "A free energy adds to each method's energy the zero-point and thermal terms of a rigid rotor and harmonic oscillator, with Grimme's free-rotor entropy for soft modes, at 1 mol/L. Each state is the lowest arrangement that was found for it, with no symmetry number or entropy of conformers, so values are for one bond. Changes of conformer and of hydrogen bonds, the moves of protons away from an intermediate's centre or within the reactants' and products' complexes, and a metal's uptake of water are all taken to be fast.", "barriers_and_rates": "The barrier is the largest rise in free energy along the path, from the separate reactants, their complex, or any intermediate that is reached before that rise's top. B3LYP-D4, with estimated thermal terms, judges which minima off the path are so reached. But where such a minimum seemed deep enough to raise the barrier, and its way in lay within about 30 kJ/mol of that top, ωB97M-V at 25 °C settles it for all methods. Every method's barrier is along the path that is lowest by ωB97M-V, which needn't be its own lowest. Rates are Eyring's, with no tunnelling or recrossing. The continuum is that of pure water at 25 °C at every temperature, which is a rough stand-in for a hot or concentrated bath, and its own entropy is counted in the energy. Bringing molecules together costs a gas's entropy here, so a barrier from the separate reactants probably grows too fast with temperature, by roughly 15 kJ/mol in 100 K, and these rates give no reliable activation energy."}, "known_errors": "These calculations missed their check against measurements, in every method. On 31 measured rates of molecules in water, ωB97M-V's barriers are 13 kJ/mol (17%) off on average, which is over a hundredfold in rate. It orders 49 of 53 clearly different pairs of molecules' rates rightly, but its differences are about as far off as the measured ones are large. Against 19 etch rates of Si, Ge and their compounds, each taken as one site's barrier, it's 27 kJ/mol (30%) off, and orders only 16 of 21 clear pairs rightly, so it doesn't predict selectivities. Its 22 activation energies are 30 kJ/mol (51%) too low on average. No molecule tested an oxidation, fluoride's attack on Si, or any bond of Si or Ge but Si–O, and nothing tested HfO₂, ZrO₂, a low-k film or any III–V compound but AlN. For Si–Si and Si–H bonds, ωB97M-V's barriers are 4 kJ/mol (5%) off on average against five etch rates of silicon, in baths with no oxidant. In our own tests, three new searches in place of the one, with an earlier and less thorough way of following them up, moved 102 barriers by 4 kJ/mol (6%) on average, 13 of them by over 10, and by at most 26. Converging and vibrating the structures again in a triple-zeta basis on every atom moved 21 smaller cases' barriers by 1.2 kJ/mol (1.4%) on average, and by at most 4. The forces leave out the grid's response. Adding it, on a finer grid, moved 34 structures' free energies by 0.3 kJ/mol on average (0.4% of a typical barrier), and by at most 3.", "separate_reactants": {"about": "The zero of every level is the cluster alone at 1 mol/L, and the etchant together with its waters at 1 mol/L, each in the continuum.", "cluster": {"centre": "Si2", "centre's_charge": 0.2, "centre's_neighbours": [{"atoms": "Si2–H7", "group": "H, which leaves", "length_ang": 1.489, "bond_order": 0.96, "charge": -0.11}, {"atoms": "Si2–Si1", "group": "SiH₃", "length_ang": 2.347, "bond_order": 1.01, "charge": 0.4, "angle_from_the_leaving_atom": 110}, {"atoms": "Si2–Si3", "group": "SiH₃", "length_ang": 2.348, "bond_order": 1.01, "charge": 0.4, "angle_from_the_leaving_atom": 110}, {"atoms": "Si2–H8", "group": "H", "length_ang": 1.489, "bond_order": 0.96, "charge": -0.11, "angle_from_the_leaving_atom": 108}], "highest_filled_eV": -9.796, "lowest_empty_eV": 1.121}, "etchant_with_its_waters": {"molecules": "HF + 4 H₂O", "highest_filled_eV": -11.544, "imaginary_modes_counted_as_real_per_cm": ["13i"]}}, "mechanism": "associative: the centre takes a new group, and the bond breaks afterwards", "lowest_path_found": [{"point": "the reactants' complex", "molecules": "Si₃H₈ + HF + 4 H₂O", "free_energy_at_25_C_kJ_per_mol": {"ωB97M-V": 31.1, "PBE0-D3(BJ)": 30.4, "r²SCAN-D4": 30.7, "LC-ωPBE-D3(BJ)": 29.8, "CCSD(T)": 34.3, "ωB97M-V in C-PCM": 38.4}, "energy_without_thermal_terms_by_ωB97M-V_kJ_per_mol": -21.5, "centre": "Si2", "centre's_charge": 0.19, "centre's_neighbours": [{"atoms": "Si2–H4", "group": "H, which leaves", "length_ang": 1.484, "bond_order": 0.96, "charge": -0.11}, {"atoms": "Si2–Si1", "group": "SiH₃", "length_ang": 2.347, "bond_order": 1.01, "charge": 0.39, "angle_from_the_leaving_atom": 110}, {"atoms": "Si2–Si3", "group": "SiH₃", "length_ang": 2.347, "bond_order": 1.01, "charge": 0.4, "angle_from_the_leaving_atom": 110}, {"atoms": "Si2–H13", "group": "H", "length_ang": 1.49, "bond_order": 0.96, "charge": -0.11, "angle_from_the_leaving_atom": 108}]}, {"point": "held point 1", "what": "No clearly lower saddle was found for this part, in which Si2–F5 forms. So B3LYP-D4 held that bond at a series of lengths, and relaxed each structure from its neighbour, starting from an arrangement that the learned potential had searched for. All of that scan lies under a minimum with the bond whole, in another arrangement, so this is that minimum, with the bond held. Any barrier between the two arrangements isn't counted.", "scan's_lengths_ang": [2.0, 2.08, 2.24, 2.4], "scan's_B3LYP-D4_energies_above_a_minimum_with_the_bond_whole_kJ_per_mol": [-10.9, -16.2, -25.2, -32.9], "free_energy_at_25_C_kJ_per_mol": {"ωB97M-V": 76.6, "PBE0-D3(BJ)": 78.2, "r²SCAN-D4": 76.0, "LC-ωPBE-D3(BJ)": 80.5, "CCSD(T)": 92.6, "ωB97M-V in C-PCM": 93.5}, "energy_without_thermal_terms_by_ωB97M-V_kJ_per_mol": 22.1, "centre": "Si2", "centre's_charge": 0.39, "centre's_neighbours": [{"atoms": "Si2–H4", "group": "H, which leaves", "length_ang": 1.491, "bond_order": 0.92, "charge": -0.15}, {"atoms": "Si2–Si1", "group": "SiH₃", "length_ang": 2.345, "bond_order": 0.98, "charge": 0.37, "angle_from_the_leaving_atom": 119}, {"atoms": "Si2–Si3", "group": "SiH₃", "length_ang": 2.345, "bond_order": 0.98, "charge": 0.36, "angle_from_the_leaving_atom": 119}, {"atoms": "Si2–F5", "group": "F", "length_ang": 1.974, "bond_order": 0.23, "charge": -0.69, "hydrogen_bonds_accepted": 1, "angle_from_the_leaving_atom": 84}, {"atoms": "Si2–H13", "group": "H", "length_ang": 1.561, "bond_order": 0.79, "charge": -0.27, "angle_from_the_leaving_atom": 94}], "other_imaginary_modes_counted_as_real_per_cm": ["64i"]}, {"point": "intermediate 1", "what": "an adduct", "molecules": "Si₃H₈F⁻ + H₃O⁺ + 3 H₂O", "free_energy_at_25_C_kJ_per_mol": {"ωB97M-V": 76.2, "PBE0-D3(BJ)": 77.8, "r²SCAN-D4": 75.7, "LC-ωPBE-D3(BJ)": 80.2, "CCSD(T)": 92.3, "ωB97M-V in C-PCM": 93.2}, "energy_without_thermal_terms_by_ωB97M-V_kJ_per_mol": 22.1, "centre": "Si2", "centre's_charge": 0.39, "centre's_neighbours": [{"atoms": "Si2–H4", "group": "H, which leaves", "length_ang": 1.491, "bond_order": 0.92, "charge": -0.15}, {"atoms": "Si2–Si1", "group": "SiH₃", "length_ang": 2.345, "bond_order": 0.98, "charge": 0.37, "angle_from_the_leaving_atom": 119}, {"atoms": "Si2–Si3", "group": "SiH₃", "length_ang": 2.345, "bond_order": 0.98, "charge": 0.36, "angle_from_the_leaving_atom": 119}, {"atoms": "Si2–F5", "group": "F", "length_ang": 1.974, "bond_order": 0.23, "charge": -0.69, "hydrogen_bonds_accepted": 1, "angle_from_the_leaving_atom": 84}, {"atoms": "Si2–H13", "group": "H", "length_ang": 1.561, "bond_order": 0.79, "charge": -0.27, "angle_from_the_leaving_atom": 94}], "imaginary_modes_counted_as_real_per_cm": ["64i"]}, {"point": "saddle 1", "what": "Between the two ends of its descents, Si2–H4 breaks, H17 moves from O7 to O8 and H23 moves from O8 to H4.", "unstable_mode_per_cm": "865i", "that_mode_mostly_changes": ["H4–H23", "O8–H23", "Si2–H4"], "free_energy_at_25_C_kJ_per_mol": {"ωB97M-V": 87.4, "PBE0-D3(BJ)": 83.0, "r²SCAN-D4": 73.4, "LC-ωPBE-D3(BJ)": 89.4, "CCSD(T)": 101.5, "ωB97M-V in C-PCM": 96.3}, "energy_without_thermal_terms_by_ωB97M-V_kJ_per_mol": 41.1, "centre": "Si2", "centre's_charge": 0.55, "centre's_neighbours": [{"atoms": "Si2–H4", "group": "H, which leaves", "length_ang": 1.766, "bond_order": 0.42, "charge": -0.29}, {"atoms": "Si2–Si1", "group": "SiH₃", "length_ang": 2.34, "bond_order": 0.97, "charge": 0.38, "angle_from_the_leaving_atom": 80}, {"atoms": "Si2–Si3", "group": "SiH₃", "length_ang": 2.341, "bond_order": 0.97, "charge": 0.36, "angle_from_the_leaving_atom": 82}, {"atoms": "Si2–F5", "group": "F", "length_ang": 1.765, "bond_order": 0.39, "charge": -0.64, "hydrogen_bonds_accepted": 1, "angle_from_the_leaving_atom": 179}, {"atoms": "Si2–H13", "group": "H", "length_ang": 1.484, "bond_order": 0.92, "charge": -0.15, "angle_from_the_leaving_atom": 87}], "other_changing_bonds": [{"atoms": "H4–H23", "length_ang": 1.09, "bond_order": 0.3}, {"atoms": "O7–H17", "length_ang": 1.497, "bond_order": 0.21}, {"atoms": "O8–H17", "length_ang": 1.041, "bond_order": 0.63}, {"atoms": "O8–H23", "length_ang": 1.15, "bond_order": 0.49}]}, {"point": "the products' complex", "molecules": "Si₃H₇F + H₂ + 4 H₂O", "free_energy_at_25_C_kJ_per_mol": {"ωB97M-V": -29.2, "PBE0-D3(BJ)": -10.8, "r²SCAN-D4": -22.2, "LC-ωPBE-D3(BJ)": -20.4, "CCSD(T)": -24.2, "ωB97M-V in C-PCM": -27.6}, "energy_without_thermal_terms_by_ωB97M-V_kJ_per_mol": -67.8, "centre": "Si2", "centre's_charge": 0.72, "centre's_neighbours": [{"atoms": "Si2–H4", "group": "H₂, which leaves", "length_ang": 3.513, "bond_order": 0, "charge": 0.01}, {"atoms": "Si2–Si1", "group": "SiH₃", "length_ang": 2.35, "bond_order": 0.97, "charge": 0.37}, {"atoms": "Si2–Si3", "group": "SiH₃", "length_ang": 2.352, "bond_order": 0.97, "charge": 0.36}, {"atoms": "Si2–F5", "group": "F", "length_ang": 1.669, "bond_order": 0.55, "charge": -0.62, "hydrogen_bonds_accepted": 0}, {"atoms": "Si2–H13", "group": "H", "length_ang": 1.482, "bond_order": 0.92, "charge": -0.14}]}], "barrier": {"at_25_C_kJ_per_mol": {"ωB97M-V": 87.4, "PBE0-D3(BJ)": 83.0, "r²SCAN-D4": 76.0, "LC-ωPBE-D3(BJ)": 89.4, "CCSD(T)": 101.5, "ωB97M-V in C-PCM": 96.3}, "range_over_the_methods_kJ_per_mol": 25.5, "that_range_as_percent_of_ωB97M-V's_barrier": 29, "by_ωB97M-V_it_runs": "from the separate reactants to saddle 1", "its_parts_by_ωB97M-V_kJ_per_mol": {"energy_in_a_vacuum": 53.3, "the_continuum": -12.2, "zero_point_energy": -4.4, "thermal_enthalpy": 0.8, "minus_T_times_entropy": 49.9}, "the_same_rise_by_the_structures'_B3LYP-D4_kJ_per_mol": 101.7}, "rates": [{"celsius": 25, "barrier_by_ωB97M-V_kJ_per_mol": 87.4, "log10_of_the_rate_per_second_with_1_mol_per_L_of_etchant": {"ωB97M-V": -2.5, "PBE0-D3(BJ)": -1.7, "r²SCAN-D4": -0.5, "LC-ωPBE-D3(BJ)": -2.9, "CCSD(T)": -5.0, "ωB97M-V in C-PCM": -4.1}, "log10_of_the_dilute_rate_constant_from_the_separate_reactants_by_ωB97M-V_L_per_mol_s": -2.5}, {"celsius": 80, "barrier_by_ωB97M-V_kJ_per_mol": 97.1, "log10_of_the_rate_per_second_with_1_mol_per_L_of_etchant": {"ωB97M-V": -1.5, "PBE0-D3(BJ)": -0.8, "r²SCAN-D4": 0.2, "LC-ωPBE-D3(BJ)": -1.8, "CCSD(T)": -3.6, "ωB97M-V in C-PCM": -2.8}}], "net_reaction": {"about": "That bond's reaction with the neutral reagent, between separate molecules in the continuum with no explicit water, each at 1 mol/L but for water, which is pure. Against eight measured equilibria, ωB97M-V's net reactions are 28 kJ/mol (109%) too favourable for the four in which HF replaces a borate's OH, and 6 (47%) off on average for the rest. Against the NBS tables (Wagman et al., J. Phys. Chem. Ref. Data 11, Suppl. 2, 1982), ωB97M-V in SMD hydrates a lone HF 14 kJ/mol (43%) too weakly, and a water 4 kJ/mol (16%) too strongly, which by itself makes the side with HF too high.", "smiles": "F + [SiH3][SiH2][SiH3] >> F[SiH]([SiH3])[SiH3] + [H][H]", "free_energy_at_25_C_kJ_per_mol": {"ωB97M-V": -73.3, "PBE0-D3(BJ)": -63.7, "r²SCAN-D4": -78.0, "LC-ωPBE-D3(BJ)": -67.9, "CCSD(T)": -70.8, "ωB97M-V in C-PCM": -77.9}, "energy_without_thermal_terms_by_ωB97M-V_kJ_per_mol": -69.1}, "starts_in_the_search": 9398, "series": ["Si–H, with H or SiH₃ on the centre, in which what changes is the number of SiH₃ groups on the centre", "MH–H with two M′H₃ groups, in which what changes is the elements M and M′", "SiH(SiH₃)₂–H with each etchant"], "structures_ang": {"the separate cluster": ["Si 0.111 -1.782 0.814", "Si -0.860 0.305 0.353", "Si 0.521 1.559 -1.073", "H 0.327 -2.533 -0.451", "H 1.427 -1.596 1.481", "H -0.759 -2.597 1.703", "H -2.189 0.105 -0.289", "H -1.071 1.049 1.626", "H -0.070 2.893 -1.359", "H 0.709 0.839 -2.360", "H 1.854 1.757 -0.445"], "the reactants' complex": ["Si -1.993 1.904 -0.231", "Si -0.103 1.552 1.116", "Si -0.656 0.247 2.987", "H 0.966 0.890 0.328", "F 3.125 -1.045 -0.583", "O 1.463 -2.039 0.840", "O -0.871 -2.014 -0.411", "O 1.955 0.613 -2.435", "O -0.461 -0.655 -2.723", "H -2.955 2.796 0.471", "H -2.676 0.614 -0.513", "H -1.624 2.536 -1.525", "H 0.417 2.871 1.576", "H 0.550 -0.096 3.787", "H -1.319 -1.013 2.563", "H -1.599 0.997 3.860", "H 0.566 -2.033 0.387", "H 1.667 -2.970 1.019", "H 2.414 -1.484 0.023", "H 0.381 -0.140 -2.639", "H -1.577 -1.587 0.098", "H 2.403 0.064 -1.755", "H 1.841 1.478 -2.012", "H -0.780 -1.478 -1.242", "H -1.132 -0.008 -2.988"], "held point 1": ["Si -1.003 -1.268 -2.401", "Si -2.263 -0.972 -0.446", "Si -1.747 0.738 1.073", "H -3.306 -1.977 -0.093", "F -1.044 -2.181 0.527", "O 1.494 -1.859 0.555", "O 2.298 0.512 0.326", "O 1.000 1.949 -1.404", "O 2.041 1.677 2.628", "H -1.845 -1.866 -3.480", "H 0.229 -2.100 -2.307", "H -0.573 0.064 -2.930", "H -3.252 -0.034 -1.206", "H -0.622 0.487 2.018", "H -1.425 2.000 0.343", "H -2.942 1.051 1.912", "H 0.497 -1.981 0.533", "H 1.840 -2.403 -0.170", "H 1.926 -0.465 0.392", "H 2.197 0.958 1.235", "H 1.759 1.047 -0.352", "H 0.269 2.412 -0.961", "H 0.565 1.403 -2.081", "H 2.714 1.394 3.269", "H 1.193 1.415 3.022"], "intermediate 1": ["Si -1.003 -1.268 -2.401", "Si -2.263 -0.972 -0.446", "Si -1.747 0.738 1.073", "H -3.306 -1.977 -0.093", "F -1.044 -2.181 0.527", "O 1.494 -1.859 0.555", "O 2.298 0.512 0.326", "O 1.000 1.949 -1.404", "O 2.041 1.677 2.628", "H -1.845 -1.866 -3.480", "H 0.229 -2.100 -2.307", "H -0.573 0.064 -2.930", "H -3.252 -0.034 -1.206", "H -0.622 0.487 2.018", "H -1.425 2.000 0.343", "H -2.942 1.051 1.912", "H 0.497 -1.981 0.533", "H 1.840 -2.403 -0.170", "H 1.926 -0.465 0.392", "H 2.197 0.958 1.235", "H 1.759 1.047 -0.352", "H 0.269 2.412 -0.961", "H 0.565 1.403 -2.081", "H 2.714 1.394 3.269", "H 1.193 1.415 3.022"], "saddle 1": ["Si -1.787 -1.627 2.611", "Si -0.714 -0.798 0.705", "Si 1.604 -1.075 0.532", "H -0.238 0.434 1.877", "F -1.204 -2.046 -0.443", "O 0.985 0.860 -2.744", "O 0.117 2.870 -1.177", "O 0.194 2.565 1.341", "O -0.485 -1.438 -2.996", "H -2.495 -2.926 2.415", "H -2.792 -0.646 3.108", "H -0.786 -1.823 3.696", "H -1.365 0.296 -0.059", "H 2.267 0.204 0.155", "H 2.034 -2.107 -0.453", "H 2.146 -1.473 1.862", "H 0.176 2.670 0.305", "H 0.475 0.014 -2.810", "H 1.106 2.742 1.635", "H 0.410 2.090 -1.725", "H -0.763 -1.745 -2.107", "H 0.048 -2.163 -3.356", "H -0.031 1.468 1.600", "H 1.888 0.596 -2.511", "H -0.792 3.058 -1.458"], "the products' complex": ["Si -2.841 0.193 -0.495", "Si -1.620 -0.004 1.504", "Si 0.478 1.058 1.537", "H -2.039 3.382 0.669", "F -2.517 0.820 2.643", "O 3.288 -0.443 -1.446", "O -0.201 -1.480 -0.207", "O 0.736 -0.318 -2.453", "O 2.392 -2.195 0.484", "H -3.269 -1.143 -0.988", "H -4.060 1.020 -0.284", "H -2.016 0.841 -1.546", "H -1.607 -1.379 2.058", "H 0.398 2.302 2.350", "H 0.906 1.425 0.164", "H 1.515 0.181 2.139", "H 0.068 -1.073 -1.076", "H 3.565 0.384 -1.023", "H 1.681 -0.264 -2.160", "H -1.651 3.317 0.017", "H -0.692 -2.284 -0.436", "H 1.436 -1.996 0.336", "H 0.423 0.599 -2.481", "H 2.571 -1.896 1.388", "H 3.057 -1.048 -0.698"]}, "run_times": ["search by a learned potential (OrbMol-v2) plus a model of solvation (25 atoms): 577 s on 32 vCPUs (Intel Xeon).", "convergence of saddles, with the descents to their ends, by B3LYP-D4 in C-PCM water, in PySCF, 3 runs (25 atoms): 573 to 1,125 s each on 8 vCPUs (AMD EPYC, Intel Xeon).", "relaxation of the lowest candidates by B3LYP-D4 in C-PCM water, in PySCF, 3 runs (25 atoms): 306 to 387 s each on 8 vCPUs (AMD EPYC).", "vibrations by B3LYP-D4 in C-PCM water, in PySCF, 5 runs (25 atoms): 441 to 735 s each on 16 vCPUs (AMD EPYC, Intel Xeon).", "def2-TZVPD single points in PySCF, in four functionals in SMD water, and in ωB97M-V also in C-PCM and a vacuum, 13 runs (2 to 25 atoms): 5 to 681 s each on 4 vCPUs (AMD EPYC, Intel Xeon).", "search by a learned potential (OrbMol-v2) plus a model of solvation, 5 runs (11 to 25 atoms): 21 to 583 s each on 16 vCPUs (AMD EPYC, Intel Xeon).", "relaxed scan of a bond by B3LYP-D4 in C-PCM water, in PySCF (25 atoms): 157 s on 8 vCPUs (Intel Xeon).", "relaxation of the lowest candidates by B3LYP-D4 in C-PCM water, in PySCF, 6 runs (2 to 14 atoms): 12 to 144 s each on 4 vCPUs (AMD EPYC).", "vibrations by B3LYP-D4 in C-PCM water, in PySCF, 6 runs (2 to 14 atoms): 4 to 233 s each on 4 vCPUs (AMD EPYC).", "search by a learned potential (OrbMol-v2) plus a model of solvation, 2 runs (2 atoms): 11 to 13 s each on 4 vCPUs (AMD EPYC)."]}